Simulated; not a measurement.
{"material": "amorphous Zn₄₆Ga₃₅Sn₁₉ oxide", "nominal_atomic_percent": {"Ga": 14.8, "O": 57.72, "Sn": 8.03, "Zn": 19.45}, "how_its_cells_were_made": "The learned potential PET-MAD-S 1.6 cooled 6 melts of about 99 atoms (starting temperature 3000 to 3900 K) at 67 to 210 K/ps, with its pressure corrected to DFT's, to 45% of their starting temperature, and then to 300 K in a few ps. VASP, in r²SCAN+rVV10 without spin, then relaxed each glass's atoms and volume at 0 K. Springs kept the hot anions from pairing. So fast a quench leaves more disorder than a real glass has, and the composition may really crystallise or unmix.", "cells": 6, "density": {"method": "The volume that VASP's r²SCAN+rVV10 gave after the learned potential's quench.", "known_error": "It was 4% from the measured density (root mean square) in 45 oxide glasses and dense films.", "g_per_cm3": 5.72}, "thermal_conductivity": {"method": "Calculated by the harmonic theory of Allen and Feldman, in r²SCAN+rVV10 without spin, by our plane-wave PAW DFT code. That relaxed each cell's atoms again at its volume, to 0.003 eV/Å, and found its force constants by perturbation theory, at 500 eV and Γ. They were interpolated to 4×4×4 wavevectors, with the long-ranged forces of the Born charges. A mode's diffusivity sums its couplings to the others by the heat flux, and we gave that sum's delta function a Gaussian's standard deviation of 0.94 to 1.1 meV, which is four spacings of the lower half of the modes. The modes have Bose–Einstein statistics, and the structure is frozen at every temperature. Anharmonicity, the long free paths of sound waves, any electrons' heat and a film's interfaces are left out.", "known_error": "It usually reads low, and it failed its check on films. For about 55 bulk oxide glasses at room temperature, it gave a median 0.8 of the measured value, and 0.65 to 1.1 for eight in ten. About a quarter of those were measured as diffusivities, which we multiplied by our own heat capacities. For 19 oxide and nitride films the median was 0.8 too, but that range was 0.5 to 1.6, and it predicted the changes between one laboratory's films no better than assuming none. In–Zn and In–Ga–Zn oxides read 0.45 to 0.75, and no oxide of Hf or Zr could be checked. Other temperatures are nearly unchecked, and the cold values can be much lower still, as Si₃N₄'s was at 100 K.", "numerical_tests": "In tests on three to fourteen oxide cells each, other k-points, a higher cutoff or HSE06 moved the value at 300 K by under 2%. Twice the atoms moved Al₂O₃'s by 2%, and SiO₂'s by −1 ± 8%. VASP's force constants, with our own sum, agreed within 3% in two cells.", "cautions": ["Some of these results are doubtful; see the notes after them."], "at_300_k_w_per_m_k": 0.834, "its_standard_error_over_the_cells": 0.01, "by_cell_at_300_k_w_per_m_k": {"1": 0.847, "2": 0.834, "3": 0.858, "4": 0.825, "5": 0.849, "6": 0.789}, "thermal_diffusivity_at_300_k_mm2_per_s": 0.317, "by_temperature_w_per_m_k": {"100 K": 0.481, "150 K": 0.626, "200 K": 0.722, "250 K": 0.788, "300 K": 0.834, "400 K": 0.89, "500 K": 0.92, "600 K": 0.938}, "notes_on_the_results": {"cautions": ["In cells 2 and 5, some interpolated modes away from Γ are imaginary, and are left out.", "Cell 2: It had an imaginary mode of 4.6 cm⁻¹ at Γ, and was pushed along that and relaxed again."]}}, "minimum_thermal_conductivity": {"method": "Cahill and Pohl's formula, for comparison, with the speeds of sound from Voigt's averages of VASP's r²SCAN+rVV10 elastic constants. For those a learned potential proposed how the ions follow a strain.", "known_error": "For about 75 oxides and nitrides, the value at 300 K was a median 1.0 times the measured one, and 0.7 to 1.6 for eight in ten. Such cells' Young's moduli average about a fifth under the measured ones, so the speeds are probably a tenth low.", "longitudinal_and_transverse_speeds_km_per_s": [5.18, 2.64], "at_300_k_w_per_m_k": 0.98, "at_high_temperature_w_per_m_k": 1.1}, "thermodynamics": {"method": "Our harmonic sums over the same r²SCAN+rVV10 modes of our DFT code, at constant volume.", "known_error": "They weren't checked against measurements. They leave out anharmonicity, expansion, the glass transition and the configurational entropy.", "heat_capacity_j_per_g_k": {"100 K": 0.205, "150 K": 0.297, "200 K": 0.368, "250 K": 0.421, "300 K": 0.459, "400 K": 0.508, "500 K": 0.536, "600 K": 0.553}, "vibrational_entropy_at_300_k_j_per_k_and_mole_of_atoms": 21.2, "zero_point_energy_mev_per_atom": 65.0}, "vibrations": {"method": "Our sums over the same harmonic r²SCAN+rVV10 modes and Allen–Feldman diffusivities of our DFT code, with the cells pooled. A participation ratio is 1 where all atoms share a mode's energy equally.", "known_error": "They weren't checked against measurements. In four cells of various glasses, VASP's wavenumbers agreed within about 5 cm⁻¹ (root mean square). So small a cell describes the lowest band poorly, and overstates a localised mode's participation ratio.", "columns": ["per cent of the modes", "their mean diffusivity in mm²/s", "per cent of the conductivity at 300 K", "their mean participation ratio at Γ", "per cent of the infrared intensity at Γ, by the Born charges of every cell"], "by_wavenumber_per_cm": {"0 to 50": [1.6, 0.978, 6.4, 0.19, 0.2], "50 to 100": [8.8, 0.481, 17.0, 0.3, 1.2], "100 to 150": [12.1, 0.41, 19.7, 0.34, 2.2], "150 to 200": [10.1, 0.381, 14.8, 0.39, 3.6], "200 to 250": [8.6, 0.347, 11.1, 0.42, 5.3], "250 to 300": [8.2, 0.262, 7.6, 0.4, 6.5], "300 to 350": [6.6, 0.196, 4.3, 0.34, 7.2], "350 to 400": [5.1, 0.167, 2.7, 0.24, 9.6], "400 to 450": [4.6, 0.186, 2.5, 0.19, 13.7], "450 to 500": [5.6, 0.218, 3.3, 0.23, 13.0], "500 to 550": [6.2, 0.225, 3.5, 0.24, 11.9], "550 to 600": [6.0, 0.203, 2.8, 0.23, 7.9], "600 to 650": [5.4, 0.183, 2.0, 0.2, 7.5], "650 to 700": [4.6, 0.168, 1.4, 0.15, 4.9], "700 to 750": [3.8, 0.11, 0.7, 0.1, 2.9], "750 to 800": [2.0, 0.051, 0.2, 0.05, 1.8], "800 to 850": [0.6, 0.015, 0.0, 0.02, 0.6], "850 to 900": [0.1, 0.003, 0.0, 0.02, 0.1]}}, "dielectric_response": {"method": "Perturbation theory in r²SCAN+rVV10 by our DFT code, on a shifted 2×2×2 mesh, with the ions' part from the harmonic modes at Γ. One soft mode can dominate that part in a cell, so these are medians over every cell.", "known_error": "These weren't themselves checked against measurements. In 356 oxide cells both constants were a median 2% above those of a method in VASP, whose static constant erred by about 25% against measured oxides. That one was 1.6 to 1.8 times too high for five of nine films with much La or Zr, and only 0.4 to 0.6 of the four highest measured constants, those of Nb₂O₅, SrTa₂O₆, LaLuO₃ and a bismuth borate.", "electronic_dielectric_constant": 3.99, "static_dielectric_constant": 13.9, "mean_born_charges_e": {"Ga": 2.93, "O": -2.03, "Sn": 3.96, "Zn": 2.14}}, "notes_on_the_results": {"remarks": ["1 of the 6 melts showed Bragg peaks at first, and ended amorphous only when cooled again, faster."]}, "run_times": ["r²SCAN+rVV10 relaxation, perturbation theory with a field and Allen–Feldman sums in our DFT code, 6 runs (97 to 104 atoms): 492 to 1,477 s each on 16 vCPUs (AMD EPYC)."]}